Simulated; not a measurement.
{"formula": "Cu9Al2Ge", "space_group": "P4/mmm", "property": "orbital make-up of the electronic states", "method": {"name": "r²SCAN, with Löwdin's projections of the states", "program": "our DFT code", "known_error": "In our tests on 61 crystals, our DFT code and VASP agreed within 0.05 eV on a centre and 1 point on a share nine times in ten, but another choice of orbitals often changes a share by 10 to 60% of itself, and typically moves a centre by 0.1 eV, or by 0.3 for an early metal's d and 0.7 for a metal's p."}, "notes": ["Our DFT code projects the states on free atoms' orbitals, made orthogonal by Löwdin's method, and our own script averages over energy, so counts and shares are approximate.", "A shell's centre is the mean energy of the middle 80% of its filled states, over all its element's atoms, and its marks are the means around their 10% and 90% points. Its count includes its share of the bonds, so a formally empty shell has one too.", "Energies are from the Fermi level, and states are counted down to −12 eV, or −17 for Al 3p, Ge 4s and Ge 4p. A shell may have gaps between its marks, so its centre is a mean and needn't be a level. Weight in a distant band can pull a mark far out, and the centre too.", "Densities of states are of both spins, and are converged to about 5%, except beside narrow peaks and in dips. Those at the Fermi level are averaged over about 0.1 eV, so beside a steep edge they take in its tail.", "The rest of the states lies in shells that aren't named, such as most elements' outer s, or in no orbital, as between the atoms. Most metals' empty p shells aren't projected on, so their neighbours' counts and shares take in part of that weight."], "structure": {"cell": {"a": 3.652, "c": 10.936}, "sites": [["Cu", "1a", 0, 0, 0], ["Cu", "2e", 0, 0.5, 0.5], ["Cu", "2g", 0, 0, 0.3327], ["Cu", "4i", 0, 0.5, 0.1674], ["Al", "2h", 0.5, 0.5, 0.3342], ["Ge", "1c", 0.5, 0.5, 0]], "relaxed_in": "r²SCAN", "starting_structure": "a calculated one from the Alexandria database"}, "values": {"filled_shells": {"Cu 3d": {"electrons_per_atom": 9.7, "centre_eV": -3.53, "lower_mark_eV": -4.9, "upper_mark_eV": -2.4}, "Al 3p": {"electrons_per_atom": 2.7, "centre_eV": -4.16, "lower_mark_eV": -7.8, "upper_mark_eV": -0.6}, "Ge 4s": {"electrons_per_atom": 1.6, "centre_eV": -9.2, "lower_mark_eV": -11.8, "upper_mark_eV": -2.1}, "Ge 4p": {"electrons_per_atom": 3.4, "centre_eV": -4.28, "lower_mark_eV": -7.5, "upper_mark_eV": -0.6}}, "states_at_the_fermi_level_per_eV_per_atom": 0.27, "mean_states_per_eV_per_atom_in_ranges_from_the_fermi_level": {"−1.5 to 0 eV": 0.36, "−0.3 to 0 eV": 0.28, "0 to 0.3 eV": 0.26, "0 to 1.5 eV": 0.24}, "shares_at_the_fermi_level_percent": {"Al 3p": 27, "Cu 3d": 25, "Ge 4p": 15, "Ge 4s": 2, "the rest": 30}, "states_at_the_fermi_level_per_eV_per_atom_of_its_element": {"Cu 3d": 0.091, "Al 3p": 0.44, "Ge 4s": 0.066, "Ge 4p": 0.5}}, "ground_state": {"method": "r²SCAN", "program": "our DFT code", "energy_above_hull_meV_per_atom": 21, "magnetic_order": "none"}, "notes_on_the_results": {"notes": ["Within 1.5 eV of the Fermi level the density of states, per eV and atom and averaged over about 0.1 eV, is highest (0.47) at −1.25 eV. It stays above half of that from −1.73 to +1.03 eV, which reaches beyond those 1.5 eV. Within 1.5 eV of the Fermi level it is lowest (0.17) at the upper end of that range."]}, "run_times": {"this_property": ["Our DFT code, r²SCAN single point with density of states (12 atoms, 400 k-points, 1,944-point k-mesh for the density of states): 24 s on 16 vCPUs (AMD EPYC)."]}}